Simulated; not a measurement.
{"formula": "GdRh2In", "space_group": "P4/mmm", "property": "plasma frequency and Fermi velocity", "method": {"name": "r²SCAN", "program": "The DFT code and BoltzTraP2 26.3.1", "known_error": "In our tests on 28 metals, its plasma frequencies missed the measured ones by 13% in the median and were mostly too high, most of all in the magnets Fe and FeSn, at 1.7 and 2.6 times the measured."}, "notes": ["BoltzTraP2 interpolated the bands from 270 irreducible k-points. The sums over the Fermi surface are at 300 K, without spin–orbit coupling. The plasma frequency is Drude's, unscreened. All electrons are taken to have one mean free path λ, which isn't calculated. Correlations that make electrons heavier are left out.", "These are the figures of the magnetic order that is given, and can change much with that order.", "The remaining notes are on the crystal's structure and ground state.", "r²SCAN can choose the wrong magnetic order in a metal."], "caution": "The crystal's structure or ground state is in some doubt; see the notes after the results.", "values": {"plasma_frequency_eV": 2.78, "rms_fermi_velocity_1e5_m_per_s": 5.59, "resistivity_times_mean_free_path_1e-16_ohm_m2": 37.9, "lowest_plasma_frequency_eV": 2.61, "highest_plasma_frequency_eV": 3.11, "resistivity_times_mean_free_path_along_best_axis_1e-16_ohm_m2": 28.2, "resistivity_times_mean_free_path_along_worst_axis_1e-16_ohm_m2": 45.7, "spin_polarisation_of_current_percent": -9}, "structure": {"cell": {"a": 4.517, "c": 3.553}, "sites": [["Gd", "1a", 0, 0, 0], ["Rh", "2e", 0, 0.5, 0.5], ["In", "1c", 0.5, 0.5, 0]], "relaxed_in": "r²SCAN", "starting_structure": "a calculated one from the Open Quantum Materials Database"}, "ground_state": {"method": "r²SCAN", "program": "dft", "energy_above_hull_meV_per_atom": 0, "magnetic_order": "ferromagnetic", "kind_of_order_is_decided_in_this_method": false}, "notes_on_the_results": {"notes": ["The plasma frequency is 2.61 eV in the ab plane and 3.11 along c, with a root mean square of 2.78.", "The resistivity times λ is 45.7 × 10⁻¹⁶ Ω m² in the ab plane and 28.2 along c, with a harmonic mean of 37.9.", "The mean plasma frequency is 1.87 eV for the majority spin and 2.06 eV for the minority spin, which add in squares. In these sums the two spins have 0.09 and 0.08 states per eV and atom, with root-mean-square velocities of 5.16 and 6.04 × 10⁵ m/s. With one relaxation time, the current's spin polarisation is 9%, in favour of the minority spin.", "The remaining notes are on the crystal's structure and ground state.", "The magnetic order is undecided, since the lowest states are too close to rank with confidence."]}, "run_times": {"this_property": ["r²SCAN single point with band energies, 3 runs (4 atoms, 3,072 k-points, spin-polarised): from 12 s (bands at 105 k-points) to 27 s (bands at 320 k-points) on 16 vCPUs (Intel Xeon), summing to 57 s.", "BoltzTraP2, band interpolation and Boltzmann transport, 2 runs (4 atoms, 8 bands): 10 s (105 irreducible k-points) and 12 s (270 irreducible k-points) on 4 vCPUs (AMD EPYC).", "Together these used 17 vCPU-minutes."]}}